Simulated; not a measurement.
{"formula": "HfPtAu", "space_group": "P4/nmm", "property": "Bader charges", "method": {"name": "r²SCAN, with Bader's analysis of the density", "program": "our DFT code", "known_error": "In our tests on over 100 crystals, our DFT code's and VASP's mean charges of an element differed by 0.01 e in the median, and by about 0.3 e at most, in perchlorates, where our DFT code's match a calculation with all the electrons."}, "notes": ["A Bader charge is not an oxidation state: in a salt it's usually smaller, and in an alloy it also counts how the atoms share the space.", "Our own script averages the atoms' charges, and gives any maximum of the density on a bond between two like atoms of a non-metal or metalloid to those atoms.", "Electrons between the atoms, as in an electride, count as an atom's unless the density has a maximum there.", "The values leave out spin–orbit coupling."], "values": {"mean_charges_e": {"Hf": 1.94, "Pt": -1.14, "Au": -0.79}, "mean_basin_volumes_Å3": {"Hf": 12.3, "Pt": 20.5, "Au": 20.5}}, "structure": {"origin_choice": 2, "cell": {"a": 3.509, "c": 8.659}, "sites": [["Hf", "2c", 0.25, 0.25, 0.2353], ["Pt", "2c", 0.25, 0.25, 0.9081], ["Au", "2c", 0.25, 0.25, 0.5832]], "relaxed_in": "r²SCAN", "starting_structure": "a calculated one from the Open Quantum Materials Database"}, "ground_state": {"method": "r²SCAN", "program": "our DFT code", "energy_above_hull_meV_per_atom": 0, "magnetic_order": "none"}, "run_times": {"this_property": ["Our DFT code, r²SCAN single point with Bader charges (6 atoms, 784 k-points): 20 s on 4 vCPUs (AMD EPYC)."]}}